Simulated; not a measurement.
{"formula": "TiCoSb", "space_group": "F-43m", "property": "relaxed structure and ground state", "method": {"name": "LAK", "program": "VASP 6.6.1", "in_general": "The crystal is relaxed with density functional theory in VASP, a plane-wave PAW code, using LAK, a meta-GGA functional, with spin. DFT starts from a learned potential's guess (PET-MAD or PET-OMat) where that lies near the starting structure, and from the starting structure too where the guess goes far. A few collinear magnetic orders are tried wherever a moment survives, and the relaxation keeps the starting symmetry unless such an order lowers it. All this is at 0 K, for perfectly ordered crystals, without zero-point energy, spin–orbit coupling, a Hubbard U or long-range dispersion forces. VASP gives the energies, forces and stresses, and our own optimiser moves the atoms and the cell, with the stress corrected for the finite cutoff."}, "values": {"volume_Å3_per_atom": 17.4, "density_g_per_cm3": 7.27, "formation_energy_eV_per_atom": -0.445, "band_gap_eV": 1.26, "least_direct_gap_eV": 1.93, "magnetic_order": "none"}, "structure": {"cell": {"a": 5.933}, "sites": [["Ti", "4a", 0, 0, 0], ["Co", "4c", 0.25, 0.25, 0.25], ["Sb", "4b", 0.5, 0.5, 0.5]], "relaxed_in": "LAK", "starting_structure": "a calculated one from the Materials Project", "before_relaxation": {"space_group": "F-43m", "cell": {"a": 5.857}, "sites": [["Ti", "4a", 0, 0, 0], ["Co", "4c", 0.25, 0.25, 0.25], ["Sb", "4b", 0.5, 0.5, 0.5]]}}, "notes_on_the_results": {"notes": ["Relaxed TiCoSb: space group F-43m, 3 atoms in the primitive cell, 17.40 Å³ per atom, 7.27 g/cm³", "Neighbours: Ti has 4 Co at 2.57 Å and 6 Sb at 2.97 Å. Co has 4 Ti at 2.57 Å and 4 Sb at 2.57 Å. Sb has 4 Co at 2.57 Å and 6 Ti at 2.97 Å.", "Formation energy: −0.445 eV per atom, from ω-Ti (space group P6/mmm, ferrimagnetic in LAK, unlike the real metal; LAK puts this form 16 meV per atom lower than hcp Ti), ferromagnetic fcc Co (space group Fm-3m; LAK puts this form 66 meV per atom lower than hcp Co) and rhombohedral Sb (space group R-3m).", "Magnetism: no moments survive from a start with parallel spins.", "Band gap (LAK): 1.26 eV, indirect, from Γ to X. The least direct gap is 1.93 eV, at a point near k = (0.23, 0.23, 0). Here k is in the reciprocal axes of the conventional cell."]}, "run_times": {"this_calculation": ["VASP, LAK single point, 2 runs (3 atoms): 58 s (7×7×7 k-mesh) and 98 s (5×5×5 k-mesh, spin-polarised, light settings) on 4 vCPUs (AMD EPYC).", "The learned potential PET-OMat, finite-difference Hessian to precondition DFT's relaxation (3 atoms): 9 s on 4 vCPUs (AMD EPYC).", "VASP, LAK relaxation (3 atoms, 5×5×5 k-mesh, 3 steps): 1.9 min on 4 vCPUs (AMD EPYC).", "VASP, LAK single point with band energies (3 atoms, 6×6×6 k-mesh, bands at 61 k-points): 2.9 min on 4 vCPUs (AMD EPYC).", "Together these used 30 vCPU-minutes."]}}